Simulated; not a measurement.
{"formula": "NaYSe2", "space_group": "R-3m", "property": "infrared spectrum", "method": {"name": "r²SCAN+rVV10, from the harmonic vibrations at Γ and the Born charges, with the response to a field in r²SCAN", "program": "dft", "known_error": "In our tests of r²SCAN on 200 measured infrared and Raman lines of 41 crystals, half of the frequencies were within 1.6% and nine in ten within 7%, soft ones worst, but no intensity was compared with a measurement."}, "notes": ["By symmetry, the optical modes are A1g + Eg, seen in Raman spectra alone; and 2A2u + 2Eu, seen in infrared spectra alone.", "Only a few kinds of bond are examined in naming a mode's motion, so it may also stretch others.", "The lines are at their harmonic, transverse frequencies. Stability away from Γ wasn't calculated. Intensities are areas, averaged over directions and for a mole of the formula as it's written. A relative one has the largest as 100, and is null where symmetry forbids the line. Brackets give the direction of the field that is absorbed. Only the main shares of the kinetic energy are given.", "The remaining notes are on the crystal's structure and ground state.", "The gap in r²SCAN+rVV10 is typically 20 to 30% too narrow, by our tests."], "structure": {"cell": {"a": 4.114, "c": 20.597}, "sites": [["Na", "3a", 0, 0, 0], ["Y", "3b", 0, 0, 0.5], ["Se", "6c", 0, 0, 0.2444]], "relaxed_in": "r²SCAN+rVV10", "starting_structure": "a calculated one from the Materials Project"}, "values": {"infrared_active_lines": 4, "strongest_line_cm-1": 156, "its_intensity_km_per_mol": 797, "total_intensity_km_per_mol": 1052, "highest_polar_longitudinal_frequency_cm-1": 244, "lines": [{"frequency_cm-1": 128, "symmetry": "Eu (⊥ c)", "relative_intensity": 2, "raman_active": false, "kinetic_energy": "Na 68%, Y 31%", "motion": "stretches Na–Se"}, {"frequency_cm-1": 132, "symmetry": "Eg", "relative_intensity": null, "raman_active": true, "kinetic_energy": "Se 100%"}, {"frequency_cm-1": 156, "symmetry": "Eu (⊥ c)", "relative_intensity": 100, "raman_active": false, "kinetic_energy": "Se 40%, Y 36%, Na 23%", "motion": "stretches Y–Se and Na–Se"}, {"frequency_cm-1": 166, "symmetry": "A2u (∥ c)", "relative_intensity": 27, "raman_active": false, "kinetic_energy": "Na 73%, Se 23%", "motion": "stretches Na–Se"}, {"frequency_cm-1": 168, "symmetry": "A1g", "relative_intensity": null, "raman_active": true, "kinetic_energy": "Se 100%"}, {"frequency_cm-1": 224, "symmetry": "A2u (∥ c)", "relative_intensity": 2, "raman_active": false, "kinetic_energy": "Y 63%, Se 19%, Na 18%", "motion": "stretches Y–Se"}]}, "ground_state": {"method": "r²SCAN+rVV10", "program": "dft", "energy_above_hull_meV_per_atom": 0, "magnetic_order": "none"}, "notes_on_the_results": {"notes": ["The Born charges, as means over directions and each element's atoms, are 1.26 for Na, 3.43 for Y and −2.34 for Se. A line's dipole needn't follow from the mean Born charges, since their principal values run from 1.08 to 1.64 for Na, from 1.95 to 4.16 for Y and from −2.62 to −1.80 for Se."]}, "run_times": {"this_property": ["r²SCAN+rVV10 finite-difference Γ-point phonons with their ground state (4 atoms, 108 k-points): 20 s on 4 vCPUs (AMD EPYC).", "r²SCAN DFPT permittivity and Born charges with their ground state (4 atoms, 108 k-points, further k-points of its own for the field's response): 22 s on 4 vCPUs (AMD EPYC).", "Together these used 2.8 vCPU-minutes."]}}